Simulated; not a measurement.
{"formula": "Ag4SF2", "space_group": "P2/m", "property": "electric field gradients and quadrupole couplings", "method": {"name": "r²SCAN", "program": "dft", "known_error": "In our tests on 74 crystals, 83 quadrupole couplings of various elements lay typically 10% from the measured ones, and within 25% four times in five, though small ones can be far off."}, "notes": ["The gradients are for atoms at rest. Vzz is the tensor's principal value of largest size. A coupling is the size of eQVzz/h, for the isotope's tabulated quadrupole moment Q (Stone, IAEA, INDC(NDS)-0833, 2021). A site's number counts its element's sites in the structure's order.", "The remaining notes are on the crystal's structure and ground state.", "r²SCAN puts Cu's and Ag's filled d levels too high, so such a compound's gap is typically 0.6 to 1.1 eV too narrow, and can close."], "caution": "Some of these results are doubtful; see the notes after them.", "values": {"sites": {"Ag1": {"Vzz_1e21_V_per_m2": 6.9, "asymmetry": 0.72}, "Ag2": {"Vzz_1e21_V_per_m2": -4.87, "asymmetry": 0.2}, "S": {"Vzz_1e21_V_per_m2": -12.4, "asymmetry": 0.59, "Vzz_axis": "at 55° to its shortest bond (to Ag)", "isotope": "33S", "quadrupole_coupling_size_MHz": 20.8, "highest_NQR_line_MHz": 11.0}, "F": {"Vzz_1e21_V_per_m2": 3.29, "asymmetry": 0.38}}}, "structure": {"cell": {"a": 6.164, "b": 3.444, "c": 6.342, "beta": 113.33}, "sites": [["Ag", "2m", 0.2718, 0, 0.7962], ["Ag", "2n", 0.324, 0.5, 0.1915], ["S", "1a", 0, 0, 0], ["F", "2n", 0.2852, 0.5, 0.5503]], "relaxed_in": "r²SCAN", "starting_structure": "a calculated one from the Alexandria database"}, "ground_state": {"method": "r²SCAN", "program": "dft", "energy_above_hull_meV_per_atom": 85, "magnetic_order": "none"}, "notes_on_the_results": {"notes": ["By Löwdin's projections, S's p orbital along the axis of Vzz holds 1.79 electrons, and the two across it 1.51 each on average. These counts move charge from anions to cations, so they compare only between sites with like neighbours, and to about 0.03 electron. In our tests such counts followed large changes of a gradient, but not always those of about 10%.", "At Ag1, Ag2 and F, a coarser mesh of k-points may change the gradient by up to a quarter, or by 0.04 × 10²¹ V/m² where it is small."]}, "run_times": {"this_property": ["r²SCAN single point with electric field gradients, 2 runs (7 atoms): 15 s (1,584 k-points) and 22 s (3,120 k-points) on 16 vCPUs (AMD EPYC).", "r²SCAN single point (7 atoms, 686 k-points): 24 s on 4 vCPUs (AMD EPYC).", "Together these used 11 vCPU-minutes."]}}